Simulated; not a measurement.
{"material": "amorphous SiO₂/largely crystalline HfO₂ with an oxide layer of B, at 3.6×10¹⁴ cations/cm²", "family": "thinner and thicker dipole layers between amorphous silica and largely crystalline hafnia", "design": {"dopant": "B", "codopant": null, "share": 50, "cations": 4}, "added_cations_1e14_per_cm2": {"B": 3.63}, "method": "Learned potentials made this structure. NEP89 quenched the two films, and PET-MAD relaxed them, and then, with every mass set to 25 u, melted the middle of the stack at 5000 K, held it at 3200 K for 4.5 ps, cooled it to 1400 K in 9 ps and then to 100 K, and relaxed it. r²SCAN at 500 eV (PAW, Γ point, dipole correction) then relaxed it for up to 12 steps, towards 0.12 eV/Å. Atoms tagged 0 stayed where the potentials put them, and those tagged 2 moved as one body. The undoped stacks' and crystalline oxides' values were calculated beforehand in the DFT code, with the same PAW files. A threshold shift is the vacuum step of a blank, which is the same stack with a layer of HfO₂, less this stack's. The blank's layer has as many cations as this one. What HSE06 adds to the blank is taken from a blank with eight. No cell was tested for whether bonds still join the silica to the hafnia.", "check_against_measurements": "At this dose the method failed its check. With La, Al and Y, mean shifts from the blank were 0.165 V off, where predicting no shift gives 0.166, though the three came out in the measured order. From the stack with no layer, which wasn't the check's zero, they were 0.05 V off. The measured values were interpolated or scaled from other doses, and the other elements and quantities are unchecked at this one. No measured shift was compared for B.", "limits": "There is no silicon channel, gate metal or fixed charge, and the layer was put at the interface by hand. The potentials have no explicit long-range electrostatics. PET-MAD's energies favour large dipoles more than r²SCAN's do, so it probably exaggerates differences between layers. The slab's free faces can set its gap. The melt's height is fixed by an assumed volume for each oxide, which the added thickness mostly repeats.", "note": "This is one small glass. Its step scatters from glass to glass by 0.6 to 1.2 V, depending on the layer, so only the mean of many is a prediction. A state's shares are as the DFT code divides it among the atoms, and another division would give other shares.", "zero_of_the_shifts": "The blank only adds HfO₂ to HfO₂, which should shift nothing, yet its vacuum step lies 0.21 ± 0.05 V from that of the stack with no layer, for an unknown cause. So the zero of these shifts is unsure by about that much, and those from the blank were mostly more negative than the measured ones. This layer's mean shift is negative from the blank and positive from the stack with no layer, so the calculation doesn't show which way it moves a threshold.", "threshold_shift_of_all_cells_V": {"mean": -0.098, "standard_error": 0.08, "cells": 127, "mean_from_the_stack_with_no_layer": 0.111}, "r2SCAN": {"vacuum_step_hafnia_less_silica_eV": -1.025, "slab_gap_eV": 4.26, "highest_filled_state_shares": {"O": 0.94, "Si": 0.0, "Hf": 0.05, "B": 0.0}, "lowest_empty_state_shares": {"O": 0.42, "Si": 0.0, "Hf": 0.57, "B": 0.0}, "threshold_shift_V": -1.055, "largest_force_left_eV_per_angstrom": 0.789, "dopants": {"B": {"effective_coordination_number": 3.17, "oxygen_bond_angstrom": 1.393, "share_of_its_oxygens_on_Si": 0.5, "share_of_its_oxygens_on_Hf": 0.5}}, "Si_O_Si_bridges": 41, "oxygens_on_one_Si": 14, "O_O_bonds": 0}, "structure_from_the_learned_potentials": {"cell_angstrom": [10.5, 10.5, 28.0], "elements": "O O O O O Si O Si O O O O Si O Si O Si O Si O O O O Si O Si Si Si O Si O O O Si O Si Si O Si Si O O Si O O Si O Si O O O O O O O Si Si O O O O Si O O O O O O Si O O Si O Hf O O O O Hf Hf O O Hf O O Hf O O Hf O Hf O O O O O Hf O Hf O O O O O O O Hf O O O Hf Hf Hf O O Hf O Hf Hf O O O Hf Hf Hf O O O O O O Hf Hf Hf O O Hf O O O O O O Hf B B O B O O O O B O", "tags": "0001011101010110011000000001011011100000001011011100110001011111101111011222212112112211212122221211222212212112211212122211112221121112111112121111111111", "positions_angstrom": [[1.98, 3.914, 8.218], [7.871, 2.614, 8.335], [5.545, 5.747, 6.839], [4.75, 7.823, 10.305], [4.013, 0.08, 6.259], [9.932, 1.09, 11.566], [3.556, 4.81, 10.787], [9.129, 5.575, 13.678], [9.98, 6.447, 5.458], [6.104, 4.09, 11.007], [4.756, 4.007, 8.607], [7.0, 2.677, 16.993], [0.583, 4.335, 8.947], [6.831, 9.465, 10.377], [3.439, 8.189, 11.163], [0.914, 9.46, 9.197], [7.845, 2.907, 6.72], [8.833, 2.11, 10.9], [1.926, 0.043, 9.82], [8.814, 4.104, 6.199], [8.344, 1.584, 5.885], [6.611, 7.559, 8.516], [1.002, 4.284, 5.804], [5.262, 9.753, 6.875], [1.362, 9.98, 6.683], [8.335, 0.04, 6.407], [10.143, 5.045, 6.298], [7.292, 10.175, 11.763], [5.351, 8.254, 6.252], [4.376, 2.165, 15.009], [8.919, 10.287, 11.715], [2.798, 0.661, 8.511], [8.479, 4.625, 12.533], [6.85, 1.182, 16.41], [8.096, 0.812, 15.425], [9.176, 7.733, 6.096], [5.084, 4.227, 7.038], [10.095, 8.07, 7.393], [2.203, 3.553, 6.629], [0.196, 9.522, 7.748], [6.27, 3.27, 6.47], [4.989, 9.603, 8.462], [4.976, 1.663, 12.277], [9.394, 0.018, 7.662], [6.466, 1.061, 11.981], [4.689, 3.799, 10.243], [2.123, 1.965, 6.324], [2.185, 5.504, 11.291], [6.706, 0.203, 17.669], [3.017, 1.326, 14.655], [6.756, 10.362, 6.746], [8.835, 9.25, 5.478], [2.274, 7.107, 10.971], [4.088, 7.894, 12.681], [10.26, 2.956, 9.12], [2.582, 0.539, 6.912], [6.294, 7.138, 6.969], [2.909, 9.666, 10.781], [7.734, 7.048, 6.288], [2.071, 5.308, 12.89], [8.342, 4.595, 9.998], [7.443, 4.952, 11.312], [6.875, 6.417, 11.713], [1.1, 7.315, 13.827], [0.868, 0.925, 10.744], [10.331, 5.324, 7.9], [4.382, 2.307, 10.879], [0.931, 4.967, 10.401], [8.742, 3.058, 9.608], [2.678, 9.571, 14.218], [3.7, 4.014, 6.221], [5.835, 8.635, 9.436], [3.686, 0.453, 17.835], [1.702, 7.339, 21.015], [5.199, 0.656, 22.542], [10.451, 0.97, 20.716], [5.198, 3.463, 22.48], [1.702, 4.02, 17.859], [8.702, 2.089, 21.01], [6.592, 3.94, 18.373], [6.874, 9.185, 12.993], [1.699, 0.656, 22.538], [3.35, 2.442, 18.064], [7.895, 5.717, 14.76], [5.203, 8.716, 22.488], [5.203, 7.34, 21.019], [0.201, 6.213, 17.492], [9.275, 2.233, 18.652], [3.452, 10.005, 22.114], [5.046, 6.99, 14.823], [10.453, 10.007, 22.112], [2.191, 5.872, 15.252], [3.451, 0.971, 20.722], [8.702, 5.904, 22.54], [5.197, 5.903, 22.542], [6.956, 8.748, 20.537], [3.302, 9.14, 18.381], [10.451, 6.223, 20.72], [9.885, 0.535, 14.762], [6.998, 8.014, 16.701], [1.7, 5.903, 22.536], [3.451, 6.223, 20.72], [1.698, 3.464, 22.475], [6.951, 6.224, 20.727], [5.221, 8.056, 18.658], [3.445, 3.493, 20.525], [10.449, 4.752, 22.104], [3.405, 7.901, 16.632], [10.451, 8.744, 20.534], [1.646, 1.755, 18.953], [0.066, 0.773, 18.152], [3.448, 4.753, 22.106], [5.2, 2.089, 21.013], [8.972, 4.362, 16.38], [10.164, 9.128, 14.342], [6.953, 10.006, 22.118], [0.065, 5.091, 14.199], [1.7, 2.088, 21.006], [7.295, 8.972, 18.348], [1.705, 8.714, 22.484], [8.7, 3.465, 22.479], [10.446, 3.494, 20.522], [3.067, 7.702, 14.599], [5.385, 6.898, 16.886], [10.476, 7.998, 18.428], [6.76, 5.309, 16.771], [6.95, 3.497, 20.527], [6.952, 0.974, 20.728], [8.703, 8.716, 22.492], [0.372, 1.204, 16.28], [4.073, 0.377, 12.762], [6.95, 4.754, 22.111], [9.941, 4.165, 18.127], [2.282, 5.8, 17.365], [8.633, 7.481, 18.989], [8.706, 0.657, 22.539], [6.071, 7.461, 13.144], [1.328, 9.57, 18.149], [4.291, 5.446, 17.807], [5.531, 1.119, 15.462], [8.329, 4.775, 18.917], [3.46, 8.747, 20.532], [3.956, 3.096, 16.24], [8.703, 7.342, 21.02], [10.336, 7.919, 13.798], [7.915, 5.106, 16.009], [1.97, 7.29, 18.892], [3.233, 0.25, 13.854], [5.139, 2.597, 18.938], [9.282, 9.667, 17.948], [4.91, 2.728, 13.534], [10.293, 1.492, 13.082], [1.302, 5.745, 14.031], [9.313, 7.161, 13.258]]}, "structure_after_r2SCAN": {"cell_angstrom": [10.5, 10.5, 28.0], "elements": "O O O O O Si O Si O O O O Si O Si O Si O Si O O O O Si O Si Si Si O Si O O O Si O Si Si O Si Si O O Si O O Si O Si O O O O O O O Si Si O O O O Si O O O O O O Si O O Si O Hf O O O O Hf Hf O O Hf O O Hf O O Hf O Hf O O O O O Hf O Hf O O O O O O O Hf O O O Hf Hf Hf O O Hf O Hf Hf O O O Hf Hf Hf O O O O O O Hf Hf Hf O O Hf O O O O O O Hf B B O B O O O O B O", "tags": "0001011101010110011000000001011011100000001011011100110001011111101111011222212112112211212122221211222212212112211212122211112221121112111112121111111111", "positions_angstrom": [[1.98, 3.914, 8.218], [7.871, 2.614, 8.335], [5.545, 5.747, 6.839], [4.673, 7.716, 10.174], [4.013, 0.08, 6.259], [9.911, 1.055, 11.513], [3.502, 4.798, 10.759], [9.077, 5.534, 13.663], [9.98, 6.447, 5.458], [6.043, 4.142, 11.019], [4.756, 4.007, 8.607], [6.871, 2.667, 16.416], [0.583, 4.335, 8.947], [6.744, 9.404, 10.418], [3.479, 8.163, 11.14], [0.914, 9.46, 9.197], [7.845, 2.907, 6.72], [8.824, 2.107, 10.886], [1.941, 0.026, 9.814], [8.814, 4.104, 6.199], [8.344, 1.584, 5.885], [6.611, 7.559, 8.516], [1.002, 4.284, 5.804], [5.262, 9.753, 6.875], [1.362, 9.98, 6.683], [8.335, 0.04, 6.407], [10.143, 5.045, 6.298], [7.251, 10.156, 11.755], [5.351, 8.254, 6.252], [4.204, 2.145, 14.81], [8.884, 10.259, 11.644], [2.798, 0.661, 8.511], [8.431, 4.567, 12.549], [6.677, 1.135, 16.024], [7.903, 0.679, 15.056], [9.176, 7.733, 6.096], [5.084, 4.227, 7.038], [10.095, 8.07, 7.393], [2.203, 3.553, 6.629], [0.196, 9.522, 7.748], [6.27, 3.27, 6.47], [4.989, 9.603, 8.462], [4.938, 1.653, 12.17], [9.394, 0.018, 7.662], [6.431, 1.051, 11.924], [4.656, 3.814, 10.225], [2.123, 1.965, 6.324], [2.152, 5.514, 11.266], [6.597, 0.264, 17.38], [2.821, 1.358, 14.43], [6.756, 10.362, 6.746], [8.835, 9.25, 5.478], [2.26, 7.118, 11.023], [4.176, 7.958, 12.62], [10.26, 2.956, 9.12], [2.582, 0.539, 6.912], [6.294, 7.138, 6.969], [2.935, 9.632, 10.726], [7.734, 7.048, 6.288], [1.98, 5.258, 12.842], [8.302, 4.596, 10.023], [7.393, 4.966, 11.334], [6.886, 6.432, 11.831], [0.993, 7.319, 13.671], [0.87, 0.906, 10.731], [10.331, 5.324, 7.9], [4.378, 2.298, 10.767], [0.89, 5.002, 10.38], [8.735, 3.068, 9.609], [2.496, 9.596, 13.959], [3.7, 4.014, 6.221], [5.786, 8.591, 9.434], [3.618, 0.657, 17.681], [1.643, 7.486, 20.734], [5.14, 0.803, 22.262], [10.392, 1.116, 20.436], [5.14, 3.61, 22.2], [1.651, 4.236, 17.711], [8.644, 2.236, 20.729], [6.996, 3.662, 18.111], [6.894, 9.207, 13.024], [1.64, 0.803, 22.257], [3.335, 2.706, 17.874], [7.789, 5.739, 14.714], [5.144, 8.863, 22.208], [5.144, 7.487, 20.739], [0.068, 6.356, 17.293], [8.946, 2.376, 18.473], [3.394, 10.152, 21.834], [4.974, 6.912, 14.705], [10.394, 10.154, 21.832], [2.145, 5.968, 15.108], [3.392, 1.117, 20.442], [8.643, 6.05, 22.259], [5.138, 6.049, 22.262], [6.897, 8.895, 20.257], [3.229, 9.338, 18.104], [10.392, 6.369, 20.44], [9.764, 0.506, 14.666], [6.898, 8.033, 16.358], [1.641, 6.05, 22.255], [3.392, 6.37, 20.439], [1.639, 3.61, 22.195], [6.892, 6.371, 20.447], [5.177, 8.149, 18.423], [3.386, 3.64, 20.245], [10.39, 4.899, 21.824], [3.367, 8.084, 16.384], [10.392, 8.89, 20.254], [1.546, 1.967, 18.668], [-0.054, 0.952, 17.959], [3.389, 4.9, 21.826], [5.141, 2.235, 20.733], [8.816, 4.367, 16.354], [10.066, 9.062, 14.41], [6.894, 10.153, 21.838], [0.006, 5.108, 14.208], [1.641, 2.235, 20.726], [7.186, 9.036, 18.018], [1.646, 8.861, 22.203], [8.641, 3.611, 22.198], [10.388, 3.641, 20.241], [3.046, 7.764, 14.354], [5.261, 6.891, 16.746], [10.393, 8.216, 18.142], [6.658, 5.307, 16.763], [6.891, 3.644, 20.247], [6.893, 1.121, 20.448], [8.644, 8.862, 22.211], [0.104, 1.482, 16.123], [3.994, 0.401, 12.62], [6.891, 4.9, 21.831], [9.985, 4.426, 18.026], [2.191, 6.005, 17.156], [8.579, 7.656, 18.709], [8.647, 0.804, 22.259], [6.402, 7.418, 13.424], [1.242, 9.805, 17.892], [4.037, 5.557, 17.552], [5.279, 0.99, 15.218], [8.403, 4.989, 18.836], [3.401, 8.893, 20.252], [3.833, 3.138, 16.006], [8.644, 7.489, 20.74], [10.244, 7.902, 13.775], [7.774, 5.129, 15.976], [1.871, 7.514, 18.621], [3.081, 0.278, 13.641], [5.188, 2.758, 18.638], [9.188, 9.829, 17.616], [4.823, 2.74, 13.396], [10.261, 1.444, 13.032], [1.242, 5.773, 13.947], [9.166, 7.146, 13.274]]}, "run_times": ["melt and quench of 2 cells with the learned potential PET-MAD, 64 runs (154 atoms): 2,157 to 5,452 s each on 4 vCPUs (AMD EPYC, Intel Xeon).", "r²SCAN relaxation, 128 runs (154 atoms): 102 to 802 s each on 16 vCPUs (AMD EPYC, Intel Xeon).", "HSE06 single point, 4 runs (154 atoms): 323 to 417 s each on 16 vCPUs (AMD EPYC)."]}